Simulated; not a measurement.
{"formula": "Ag6Au5Bi", "space_group": "Cmmm", "property": "orbital make-up of the electronic states", "method": {"name": "r²SCAN, with Löwdin's projections of the states", "program": "our DFT code", "known_error": "In our tests on 61 crystals, our DFT code and VASP agreed within 0.05 eV on a centre and 1 point on a share nine times in ten, but another choice of orbitals often changes a share by 10 to 60% of itself, and typically moves a centre by 0.1 eV, or by 0.3 for an early metal's d and 0.7 for a metal's p."}, "notes": ["Our DFT code projects the states on free atoms' orbitals, made orthogonal by Löwdin's method, and our own script averages over energy, so counts and shares are approximate.", "A shell's centre is the mean energy of the middle 80% of its filled states, over all its element's atoms, and its marks are the means around their 10% and 90% points. Its count includes its share of the bonds, so a formally empty shell has one too.", "Energies are from the Fermi level, and states are counted down to −12 eV, or −17 for Bi 6s and Bi 6p. A shell may have gaps between its marks, so its centre is a mean and needn't be a level. Weight in a distant band can pull a mark far out, and the centre too.", "Densities of states are of both spins, and are converged to about 5%, except beside narrow peaks and in dips. Those at the Fermi level are averaged over about 0.1 eV, so beside a steep edge they take in its tail.", "These states are calculated without spin–orbit coupling, which would split Au 5d and Bi 6p."], "caution": "Some of these results are doubtful; see the notes after them.", "structure": {"cell": {"a": 4.12, "b": 12.582, "c": 8.511}, "sites": [["Ag", "4k", 0, 0, 0.2341], ["Ag", "8n", 0, 0.3302, 0.2411], ["Au", "2b", 0.5, 0, 0], ["Au", "4i", 0, 0.1672, 0], ["Au", "4j", 0, 0.1735, 0.5], ["Bi", "2c", 0.5, 0, 0.5]], "relaxed_in": "r²SCAN", "starting_structure": "a calculated one from the Alexandria database"}, "values": {"filled_shells": {"Ag 4d": {"electrons_per_atom": 9.9, "centre_eV": -4.68, "lower_mark_eV": -6.1, "upper_mark_eV": -3.1}, "Au 5d": {"electrons_per_atom": 9.8, "centre_eV": -4.33, "lower_mark_eV": -6.1, "upper_mark_eV": -2.8}, "Bi 6s": {"electrons_per_atom": 1.9, "centre_eV": -11.16, "lower_mark_eV": -12.3, "upper_mark_eV": -3.3}, "Bi 6p": {"electrons_per_atom": 3.6, "centre_eV": -3.7, "lower_mark_eV": -6.7, "upper_mark_eV": -0.5}}, "states_at_the_fermi_level_per_eV_per_atom": 0.28, "mean_states_per_eV_per_atom_in_ranges_from_the_fermi_level": {"−1.5 to 0 eV": 0.28, "−0.3 to 0 eV": 0.29, "0 to 0.3 eV": 0.26, "0 to 1.5 eV": 0.27}, "shares_at_the_fermi_level_percent": {"Bi 6p": 20, "Au 5d": 11, "Ag 4d": 8, "Bi 6s": 1, "the rest": 60}, "states_at_the_fermi_level_per_eV_per_atom_of_its_element": {"Ag 4d": 0.046, "Au 5d": 0.074, "Bi 6s": 0.033, "Bi 6p": 0.67}}, "ground_state": {"method": "r²SCAN", "program": "our DFT code", "energy_above_hull_meV_per_atom": 51, "magnetic_order": "none"}, "notes_on_the_results": {"notes": ["Within 1.5 eV of the Fermi level the density of states, per eV and atom and averaged over about 0.1 eV, is highest (0.30) at −0.45 eV. Within 1.5 eV of the Fermi level it is lowest (0.24) at −1.00 eV.", "The rest of the states lies in shells that aren't named, such as most elements' outer s, or in no orbital, as between the atoms. At the Fermi level it is so large that the named shells are a poor description. Most metals' empty p shells aren't projected on, so their neighbours' counts and shares take in part of that weight."]}, "run_times": {"this_property": ["Our DFT code, r²SCAN single point with density of states (12 atoms, 324 k-points, 2,312-point k-mesh for the density of states): 51 s on 16 vCPUs (AMD EPYC)."]}}